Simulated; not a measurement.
{"formula": "La2FeSnO6", "space_group": "R-3", "property": "Mössbauer parameters", "of": {"nucleus": "119Sn"}, "method": {"name": "r²SCAN", "program": "dft", "known_error": "In our tests its isomer shifts missed 27 measured ones by 0.12 mm/s on average, and its splittings were typically a quarter off, and too large for tin(II)."}, "notes": ["The parameters are for atoms at rest. Velocities are for the γ ray of 23.87 keV. They are calculated without the U, on the structure and in the magnetic order that r²SCAN+U gave. The splitting has the sign of eQVzz, for the excited level's tabulated quadrupole moment Q of −132 mb (Stone, IAEA, INDC(NDS)-0833, 2021).", "The hyperfine field rests on the calculated magnetic order, leaves out its orbital and dipolar parts, and isn't given as a value. At Sb in Pd₂MnSb it was 15% too large (Phys. Rev. C 13, OSTI 7362589).", "The isomer shift is against CaSnO₃ or SnO₂, from the density at the nucleus by a straight line that is fitted to the measured shifts of 27 sites. How well it ranks similar crystals hasn't been tested.", "Spin–orbit coupling is left out, which can move the gradients at and beside Sn. In our tests it moved some heavy elements' by next to nothing, and Bi's in Bi₂Se₃ by over half.", "The gradients are those of the magnetic state, whose order, uneven filling of the orbitals or slight distortion can give a site a gradient or an asymmetry that the structure's symmetry forbids.", "The remaining notes are on the crystal's structure and ground state.", "In our tests on oxides, the gap in r²SCAN with a U missed measured ones by 0.5 eV on average, and was about as often too wide as too narrow.", "r²SCAN+U can choose the wrong magnetic order, or give one to a crystal that really has none."], "caution": "The crystal's structure or ground state is in some doubt; see the notes after the results.", "values": {"sites": {"Sn": {"isomer_shift_mm_per_s": 0.17, "quadrupole_splitting_mm_per_s": -0.16, "Vzz_1e21_V_per_m2": 1.96, "asymmetry": 0.02, "Vzz_axis": "along c", "contact_hyperfine_field_T": null}}}, "structure": {"cell": {"a": 5.811, "c": 13.518}, "sites": [["La", "6c", 0, 0, 0.2489], ["Fe", "3a", 0, 0, 0], ["Sn", "3b", 0, 0, 0.5], ["O", "18f", 0.0113, 0.4146, 0.2514]], "relaxed_in": "r²SCAN+U (U = 2.5 eV on Fe)", "starting_structure": "a calculated one from the Alexandria database"}, "ground_state": {"method": "r²SCAN+U", "program": "dft", "energy_above_hull_meV_per_atom": 49, "magnetic_order": "antiferromagnetic"}, "notes_on_the_results": {"notes": ["At Sn the calculation gives a contact hyperfine field of size 12.3 T.", "By Löwdin's projections, Sn's valence shell holds 0.80 s and 1.56 p electrons, of which the p orbital along the axis of Vzz holds 0.53 electrons, and the two across it 0.52 each on average. These counts move charge from anions to cations, so they compare only between sites with like neighbours, and to about 0.03 electron. In our tests an imbalance of under 0.2 electron followed the gradient poorly. In a few test crystals an s electron was worth about +3.6 mm/s of shift, and a p electron −0.4.", "The remaining notes are on the crystal's structure and ground state.", "The lowest calculated mixture of competing phases rests on the fitted energy of Fe, with which that metal's compounds are usually off by 0.1 eV for each of its atoms, and seldom by over 0.3. Alloys and other metal-rich compounds of Fe are left out in r²SCAN+U, and one of them might lower the mixture.", "The electrons with a U may settle in several states, and this is the lowest that a search found in this cell."]}, "run_times": {"this_property": ["r²SCAN single point, 3 runs (20 atoms, spin-polarised): from 21 s (36 k-points) to 77 s (150 k-points) on 16 vCPUs (AMD EPYC), summing to 2.7 min.", "r²SCAN single point with electric field gradients (20 atoms, 150 k-points, spin-polarised): 59 s on 16 vCPUs (AMD EPYC).", "Together these used 59 vCPU-minutes."]}}